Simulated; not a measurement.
{"material": "amorphous Ge₃₆As₃₃Se₃₁", "family": "selector and phase-change alloys", "design": {"base": "Se", "second": "As", "second_percent": 33, "third": "Ge", "third_percent": 36, "fourth": null, "fourth_percent": 0}, "nominal_atomic_percent": {"As": 33.0, "Ge": 36.0, "Se": 31.0}, "method": "One cell of this glass, which learned potentials quenched from the melt and DFT then relaxed. One cell's values scatter about the glass's. The melts were cooled under a load, which was chosen to bring six trial glasses near their measured densities. So fast a quench leaves more disorder than a real glass has, and the composition may really crystallise or unmix. VASP then calculated the cells in r²SCAN+rVV10 at one k-point, without spin. A cell counts as relaxed if no force is over 0.15 eV/Å. A learned potential proposes how the ions follow a strain or a field, and directions in which it slides are pinned. That can leave one cell's modulus a fifth too high. The moduli are Voigt's averages, an upper bound. Neighbours are counted within 0.4 Å of the sum of their covalent radii but not across four-membered rings, and their means are over the atoms. The mean bond length averages each kind of bond's median. The formation energy is from the elements' crystals and molecules, whose runs had their own cutoff and k-meshes, with no correction. The electrons' responses are plain r²SCAN's. The spectrum is of independent electrons on a finer mesh, with the empty bands raised by HSE06's shift. Tauc's line is fitted where α is 100,000 to 400,000 per cm. The index is at 1550 nm, from that spectrum alone. The index leaves out the defects' absorption, below the Tauc gap or under 0.25 eV in r²SCAN. A nearly gapless cell's index can be a fifth from the others'.", "check_against_measurements": {"summary": "Against measurements on chalcogenide films and glasses, this method's mean error, and its root-mean-square error in a change, were: density 3% low and 4% (32 cases, and 1 with no value); Young's modulus 14% low and 20% (32 cases); index 7% high and 11% (18 cases); dielectric constant κ 4% high and 24% (8 cases, and 2 with no value); Tauc gap 22% low and 29% (27 cases). Over amorphous materials of all sorts, they were 1% high and 2% for 50 bond lengths, and 1% high and 13% for 53 coordination numbers. Between like materials the Tauc gap did no better than predicting no change. There were too few cases to judge dielectric constant κ. No formation energy or thermal conductivity was compared.", "properties": {"density": {"bar": "met", "least_change_taken_as_resolved": "10%"}, "Young's modulus": {"bar": "missed, with an error in a change of 20%, against a bar of 13% and 44% for predicting no change", "least_change_taken_as_resolved": "22%"}, "refractive index": {"bar": "missed, with an error in a change of 11%, against a bar of 3.5% and 22% for predicting no change", "least_change_taken_as_resolved": "13%"}, "mean bond length": {"bar": "missed, with an error in a change of 2.7% among films, against a bar of 2% and 22% for predicting no change", "least_change_taken_as_resolved": "4%"}, "mean coordination number": {"bar": "missed, with an error in a change of 13% (15% among films), against a bar of 10% and 69% for predicting no change", "least_change_taken_as_resolved": "17%"}}, "failed": {"Tauc gap, between like materials": "an error in a change of 29%, against a bar of 9% and 24% for predicting no change"}}, "atoms_in_the_cell": {"As": 32, "Ge": 35, "Se": 30}, "density_g_per_cm3": 4.854, "youngs_modulus_gpa": 33.058, "mean_coordination": 3.072, "mean_bond_length_angstrom": 2.477, "formation_energy_ev_per_atom": -0.025, "static_dielectric_constant": 17.765, "refractive_index": 3.9, "tauc_gap_ev": 0.697, "bulk_modulus_gpa": 24.173, "shear_modulus_gpa": 12.994, "electronic_dielectric_constant": 12.316, "hse06_gap_between_levels_at_gamma_ev": 0.914, "failures": [], "structure_from_the_learned_potential": {"cubic_cell_side_angstrom": 13.573, "positions_angstrom": {"As": [[1.24, 3.48, 1.011], [8.013, 6.918, 3.984], [2.052, 8.314, 11.318], [10.584, 7.368, 6.118], [6.167, 2.429, 7.1], [2.798, 3.773, 2.858], [8.729, 1.909, 12.458], [12.78, 9.86, 9.059], [11.793, 7.614, 9.341], [4.94, 1.865, 0.087], [6.729, 11.419, 4.587], [1.252, 4.228, 4.794], [9.317, 12.515, 9.094], [9.831, 9.621, 1.972], [3.011, 8.404, 1.226], [1.349, 9.593, 13.317], [5.459, 13.177, 9.392], [2.265, 6.448, 5.003], [6.935, 2.637, 3.178], [13.556, 5.559, 1.5], [12.95, 1.336, 3.327], [0.556, 8.888, 7.183], [2.87, 4.301, 12.899], [4.602, 5.488, 4.852], [4.6, 3.721, 8.498], [5.854, 11.904, 2.284], [12.729, 6.832, 7.183], [5.878, 3.837, 1.289], [3.28, 1.573, 3.88], [10.666, 9.84, 5.713], [9.75, 7.155, 2.212], [12.662, 4.62, 3.573]], "Ge": [[8.115, 4.006, 7.167], [6.882, 0.519, 13.174], [5.391, 9.012, 9.743], [0.166, 6.9, 10.602], [9.224, 8.121, 12.569], [1.493, 2.867, 7.814], [6.465, 12.355, 11.506], [3.126, 6.77, 12.926], [2.858, 11.45, 12.704], [4.823, 9.448, 6.363], [13.16, 9.967, 5.23], [10.354, 1.433, 2.927], [10.584, 0.752, 0.333], [4.35, 0.376, 1.955], [5.193, 5.794, 7.252], [4.058, 11.173, 9.208], [11.942, 10.442, 0.64], [1.212, 4.094, 11.131], [7.194, 12.207, 7.965], [9.111, 10.871, 3.952], [7.794, 2.026, 10.0], [12.672, 12.515, 2.634], [8.11, 3.956, 0.132], [6.49, 6.25, 10.749], [5.669, 6.932, 2.934], [8.406, 4.511, 3.657], [13.314, 0.942, 5.778], [10.989, 11.117, 7.884], [11.091, 1.349, 8.407], [8.766, 11.422, 11.222], [11.534, 6.809, 3.918], [1.576, 7.042, 2.68], [12.4, 1.187, 10.697], [5.15, 2.995, 4.833], [10.694, 12.087, 12.753]], "Se": [[9.894, 4.166, 1.735], [8.63, 9.122, 10.498], [9.766, 3.763, 5.467], [12.431, 12.389, 11.123], [11.536, 8.253, 12.926], [0.788, 11.707, 4.275], [12.603, 2.911, 7.123], [1.709, 5.549, 9.295], [2.35, 13.011, 0.914], [7.477, 13.309, 5.848], [1.221, 1.844, 10.269], [6.927, 9.759, 7.62], [4.64, 8.938, 4.044], [7.491, 6.309, 7.396], [3.93, 7.75, 7.917], [7.845, 12.935, 1.449], [5.505, 6.847, 12.896], [1.915, 0.7, 6.717], [12.719, 5.06, 11.747], [10.624, 12.712, 4.145], [2.177, 12.005, 10.456], [9.449, 3.639, 9.124], [8.689, 5.738, 12.044], [3.466, 11.318, 6.83], [12.337, 2.05, 12.94], [12.669, 12.821, 7.491], [7.88, 9.314, 0.597], [5.885, 3.688, 10.612], [5.136, 10.662, 12.591], [13.161, 8.519, 3.242]]}}, "structure_relaxed_by_dft": {"cubic_cell_side_angstrom": 13.572, "positions_angstrom": {"As": [[1.149, 3.461, 1.1], [8.122, 6.707, 4.036], [1.934, 8.341, 11.358], [10.821, 7.427, 6.217], [5.962, 2.267, 7.15], [2.734, 3.845, 2.916], [8.658, 2.104, 12.676], [12.906, 9.826, 9.169], [11.841, 7.602, 9.294], [4.875, 2.051, 13.562], [6.597, 11.884, 4.349], [1.276, 4.393, 4.937], [9.444, 12.692, 9.129], [9.495, 9.52, 1.924], [3.02, 8.448, 1.191], [1.289, 9.621, 13.373], [5.427, 13.164, 9.417], [2.386, 6.564, 5.053], [6.852, 2.479, 3.234], [13.525, 5.546, 1.598], [12.816, 1.278, 3.289], [0.808, 8.895, 7.33], [2.788, 4.329, 13.013], [4.639, 5.45, 4.983], [4.53, 3.651, 8.595], [5.366, 12.052, 2.122], [12.999, 6.829, 7.225], [5.906, 3.81, 1.405], [3.123, 1.589, 3.813], [10.928, 9.834, 5.746], [9.78, 7.07, 2.197], [12.673, 4.671, 3.736]], "Ge": [[8.038, 3.714, 7.244], [6.794, 0.655, 13.196], [5.536, 8.906, 9.502], [0.074, 6.856, 10.732], [9.148, 8.078, 12.231], [1.535, 2.964, 7.773], [6.454, 12.443, 11.534], [3.089, 6.803, 12.911], [2.739, 11.516, 12.638], [5.342, 10.355, 5.807], [13.409, 10.005, 5.367], [10.213, 1.228, 2.9], [10.438, 0.789, 0.3], [4.039, 0.555, 1.712], [5.166, 5.79, 7.418], [4.147, 11.084, 9.165], [11.638, 10.253, 0.735], [1.178, 4.052, 11.191], [7.301, 12.332, 8.032], [8.871, 10.531, 4.208], [7.983, 1.762, 10.244], [12.734, 12.383, 2.607], [8.195, 4.413, 0.209], [6.269, 6.223, 10.536], [5.775, 6.783, 3.031], [8.443, 4.275, 3.726], [13.255, 0.962, 5.755], [11.109, 11.095, 7.951], [11.139, 1.357, 8.397], [8.805, 11.581, 11.232], [11.582, 6.911, 3.941], [1.64, 7.05, 2.686], [12.398, 1.132, 10.738], [5.074, 2.906, 4.86], [10.668, 12.094, 12.825]], "Se": [[10.012, 3.903, 1.954], [8.912, 9.41, 10.287], [9.693, 3.429, 5.579], [12.509, 12.336, 11.281], [11.432, 8.194, 12.859], [0.953, 11.761, 4.304], [12.649, 2.966, 7.149], [1.786, 5.609, 9.494], [2.041, 13.255, 0.606], [7.66, 13.416, 5.929], [1.212, 1.82, 10.255], [7.037, 9.917, 7.516], [4.822, 8.91, 4.016], [7.535, 6.037, 7.407], [4.052, 7.819, 7.868], [7.53, 12.858, 1.44], [5.474, 6.738, 12.815], [1.923, 0.856, 6.607], [12.639, 4.959, 11.826], [10.562, 12.372, 4.021], [2.151, 11.828, 10.323], [9.524, 3.373, 9.159], [8.693, 6.017, 11.168], [3.484, 11.41, 6.821], [12.296, 1.99, 12.993], [12.819, 12.77, 7.477], [7.699, 8.932, 0.41], [6.03, 3.547, 10.527], [5.051, 10.854, 12.756], [13.292, 8.573, 3.276]]}}, "run_times": ["melt and quench on a learned NEP in LAMMPS, and an anneal on PET-MAD-S 1.6, 6 runs (97 to 103 atoms): 783 to 1,622 s each on 4 vCPUs (AMD EPYC, Intel Xeon).", "r²SCAN+rVV10 relaxation in VASP, 6 runs (97 to 103 atoms): 679 to 1,592 s each on 16 vCPUs (AMD EPYC, Intel Xeon).", "r²SCAN response to a field in VASP, with no result: 4,058 s on 16 vCPUs (Intel Xeon).", "r²SCAN+rVV10 elastic constants in VASP, 6 runs (97 to 103 atoms): 664 to 1,262 s each on 16 vCPUs (AMD EPYC, Intel Xeon).", "HSE06 levels in VASP, 4 runs (97 to 103 atoms): 158 to 202 s each on 16 vCPUs (AMD EPYC, Intel Xeon).", "r²SCAN optical spectrum in VASP, 4 runs (97 to 103 atoms): 388 to 799 s each on 16 vCPUs (AMD EPYC, Intel Xeon).", "r²SCAN response to a field in VASP, 3 runs (97 to 103 atoms): 2,618 to 3,040 s each on 16 vCPUs (AMD EPYC).", "r²SCAN+rVV10 force constants in VASP, 3 runs (97 to 103 atoms): 459 to 883 s each on 16 vCPUs (AMD EPYC, Intel Xeon)."]}